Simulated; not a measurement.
{"formula": "Cu2ZnSnTe3Se", "space_group": "Cm", "property": "surface energy and work function", "of": {"face": "(0 1 0)", "terminations": ["half a plane of CuTe, with CuTe at 0.21 Å beneath it as cut", "half a plane of CuTe, with ZnSnTeSe at 2.02 Å beneath it as cut"]}, "method": {"name": "r²SCAN+rVV10 on a slab", "program": "dft", "known_error": "In our r²SCAN tests, work functions were 0.2 eV too low on average and up to 0.7 (37 faces of 16 crystals), and five elements' mean surface energies within 21% of measurement; compounds' are untested."}, "notes": ["The surface stress is rough: in our test on one face of a metal, it went from 0.8 to 1.9 N/m with the mesh and the thickness.", "The cut leaves half of one plane on each side, and a face that ends in a whole plane can have very different values.", "The cut breaks 5.0 Cu–Te (2.55 to 2.57 Å), 3.0 Sn–Te (2.78 Å), 1.0 Cu–Se (2.41 Å) and 1.0 Zn–Te (2.64 Å) bonds per nm², for the two new faces together.", "The slab's two sides differ, so its energy and stress are their means, and any pair of numbers is in the order of the terminations.", "The slab is bare and stoichiometric. A learned potential (PET-OMat) chose its cut and starting positions, from which r²SCAN+rVV10 relaxed it, with its middle held. A reconstruction may have been missed, and no other thickness was tried.", "The values leave out spin–orbit coupling.", "The remaining notes are on the crystal's structure and ground state.", "r²SCAN+rVV10 puts Cu's and Ag's filled d levels too high, so such a compound's gap is typically 0.6 to 1.1 eV too narrow, and can close."], "caution": "Some of these results are doubtful; see the notes after them.", "structure": {"cell": {"a": 8.444, "b": 8.486, "c": 7.312, "beta": 125.16}, "sites": [["Cu", "4b", 0, 0.2371, 0], ["Zn", "2a", 0.48, 0, 0.4782], ["Sn", "2a", 0.0043, 0, 0.483], ["Te", "2a", 0.5993, 0, 0.2122], ["Te", "4b", 0.1306, 0.2619, 0.7618], ["Se", "2a", 0.1218, 0, 0.2209]], "relaxed_in": "r²SCAN+rVV10", "starting_structure": "a calculated one from the Open Quantum Materials Database", "slab": {"atoms": 48, "thickness_A": 12.7, "surface_cell": {"a": 7.31, "b": 14.02, "gamma": 80.1}}}, "values": {"mean_surface_energy_J_per_m2": 0.61, "work_function_eV": [5.22, 4.95], "mean_tensile_surface_stress_averaged_over_directions_N_per_m": 0.6, "outer_atoms_move_out_from_slab_middle_A": [{"Cu": -0.76, "Te": -0.02}, {"Cu": -1.63, "Te": -0.35}]}, "ground_state": {"method": "r²SCAN+rVV10", "program": "dft", "energy_above_hull_meV_per_atom": 42, "magnetic_order": "none"}, "notes_on_the_results": {"notes": ["Relaxing forms new Cu–Cu bonds of 2.48 Å.", "It moves Cu atoms by up to 2.2 Å, so the values are of a face that has rearranged, and may no longer end as it was cut.", "Another cut of this face gives 0.51 J/m², as the mean of its two sides."]}, "run_times": {"this_property": ["The learned potential PET-OMat, first guess at the structure, which DFT may not use (8 atoms): 9 s on 4 vCPUs (Intel Xeon).", "The learned potential PET-OMat, screening and relaxations of candidate slabs, 3 runs (at most 112 atoms): from 46 s (1 face) to 3.2 min (14 faces) on 16 vCPUs, summing to 5.2 min.", "r²SCAN+rVV10 relaxation in a fixed cell, 6 runs (cell with vacuum): from 46 s (24 atoms, 25 k-points, 5 steps) to 5.1 min (48 atoms, 20 k-points, 10 steps) on 16 vCPUs (AMD EPYC), summing to 18 min.", "r²SCAN+rVV10 single point, 8 runs: from 54 s (8 atoms, 1,040 k-points) to 3.0 min (48 atoms, 32 k-points, cell with vacuum) on 16 vCPUs (AMD EPYC), summing to 17 min.", "r²SCAN+rVV10 single point, 2 runs: 1.9 min (8 atoms, 1,100 k-points) and 7.6 min (24 atoms, 64 k-points, cell with vacuum) on 4 vCPUs (Intel Xeon 6975P-C).", "r²SCAN+rVV10 single point with band energies, 2 runs (cell with vacuum): 2.4 min (24 atoms, 100 k-points, bands at 38 k-points) and 3.9 min (48 atoms, 40 k-points, bands at 17 k-points) on 16 vCPUs (AMD EPYC).", "r²SCAN+rVV10 single point (8 atoms, 1,024 k-points): 2.9 min on 4 vCPUs (Intel Xeon 6975P-C).", "Together these used 13 vCPU-hours.", "These runs were for 6 cuts of its faces together."]}}